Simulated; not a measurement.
{"formula": "FeSO3", "space_group": "Pnma", "property": "a calculation that gave no result", "of": {"calculation": "magnetocrystalline anisotropy", "settings": {"functional": "r2SCAN", "self-consistent": false}}, "method": {"name": "magnetocrystalline anisotropy, for the crystal as relaxed in r²SCAN+U (U = 2.5 eV on Fe)", "program": "dft"}, "notes": ["The remaining notes are on the crystal's structure and ground state.", "In our tests on oxides, the gap in r²SCAN with a U missed measured ones by 0.5 eV on average, and was about as often too wide as too narrow.", "r²SCAN+U can choose the wrong magnetic order, or give one to a crystal that really has none."], "caution": "The crystal's structure or ground state is in some doubt; see the notes after the results.", "structure": {"cell": {"a": 6.104, "b": 7.612, "c": 4.868}, "sites": [["Fe", "4a", 0, 0, 0], ["S", "4c", 0.0568, 0.25, 0.4815], ["O", "4c", 0.0813, 0.25, 0.7983], ["O", "8d", 0.1897, 0.0883, 0.3837]], "relaxed_in": "r²SCAN+U (U = 2.5 eV on Fe)", "starting_structure": "a calculated one from the Open Quantum Materials Database"}, "ground_state": {"method": "r²SCAN+U", "program": "dft", "energy_above_hull_meV_per_atom": 105, "magnetic_order": "antiferromagnetic"}, "notes_on_the_results": {"notes": ["The anisotropy is not settled, since the spins' response to spin–orbit coupling comes out unstable. An unstable response may be the method's fault, or the calculated collinear order may be no minimum.", "The remaining notes are on the crystal's structure and ground state.", "Another structure of this formula, a measured one (COD 2106264) in space group R-3, lies 20 meV per atom below the crystal."]}, "run_times": {"this_calculation": ["r²SCAN single point with force-theorem magnetic anisotropy, stopped by an error, 3 runs (20 atoms, 54 k-points, spin-polarised): 35 to 85 s each on 16 vCPUs, summing to 2.6 min."]}}